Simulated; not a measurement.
{"formula": "Y3Fe4CmO12", "space_group": "Pm", "property": "refractive index and optical absorption", "method": {"name": "r²SCAN+U by independent particles, moved to HSE06's gap, without excitons, local fields, phonons or spin–orbit coupling", "program": "dft", "known_error": "We have no test on magnets, and in our tests on 54 other crystals with direct gaps over 1.2 eV, it missed the refractive index measured below the gap by 3% on average."}, "notes": ["Spin–orbit coupling, which is left out, narrows the band gap by an estimated 0.49 eV, and may move the onsets by as much. A solar cell's efficiency could be far from this one.", "The onsets share the error of HSE06's gap. We have no test on such magnets, and in our tests on four magnetic dioxides of actinides HSE06 missed the measured gap by 0.3 eV on average.", "Coordinates of k are in the reciprocal axes of the conventional cell.", "The remaining notes are on the crystal's structure and ground state.", "Nearly all the compounds of Cm from which the hull is built are copies of like elements' compounds, so a missing competing phase is likelier than usual.", "In our tests on oxides, the gap in r²SCAN with a U missed measured ones by 0.5 eV on average, and was about as often too wide as too narrow.", "With spin–orbit coupling a gap in r²SCAN+U is usually too narrow, so it needn't be nearer the real one than the gap without.", "r²SCAN+U can choose the wrong magnetic order, or give one to a crystal that really has none."], "caution": "The crystal's structure or ground state is in some doubt; see the notes after the results.", "values": {"refractive_index_at_long_wavelengths": 2.19, "electronic_permittivity": 4.81, "refractive_index_at_589_nm": 2.27, "refractive_index_at_589_nm_by_polarisation": {"along b": 2.25, "at 6° from a": 2.28, "nearly perpendicular to the ab plane": 2.3}, "birefringence_at_long_wavelengths": 0.042, "birefringence_at_589_nm": 0.049, "abbe_number": 20, "onset_of_direct_absorption_at_1_per_μm_eV": 3.71, "onset_above_band_gap_eV": 0.07, "onset_of_direct_absorption_at_10_per_μm_eV": 3.93, "direct_absorption_at_589_nm_per_μm": 0, "efficiency_of_an_ideal_solar_cell_0.5_μm_thick_by_direct_absorption_percent": 0.6}, "structure": {"cell": {"a": 5.318, "b": 7.663, "c": 5.613, "beta": 89.92}, "sites": [["Y", "1a", 0, 0, 0], ["Y", "1a", 0.4638, 0, 0.5036], ["Y", "1b", 0.5004, 0.5, 0.6369], ["Fe", "2c", 0.4819, 0.2474, 0.0697], ["Fe", "2c", 0.9808, 0.2482, 0.5684], ["Cm", "1b", 0.9648, 0.5, 0.1317], ["O", "1a", 0.5952, 0, 0.1127], ["O", "1a", 0.8696, 0, 0.6089], ["O", "1b", 0.0927, 0.5, 0.5407], ["O", "1b", 0.3853, 0.5, 0.0305], ["O", "2c", 0.1754, 0.1908, 0.2662], ["O", "2c", 0.2844, 0.1906, 0.7685], ["O", "2c", 0.6714, 0.3046, 0.377], ["O", "2c", 0.783, 0.3012, 0.8682]], "relaxed_in": "r²SCAN+U (U = 2.5 eV on Fe)", "starting_structure": "a guess, made by putting other elements into another crystal's structure, with its cell estimated from like compounds, by learned potentials and a fit to DFT's volumes"}, "ground_state": {"method": "r²SCAN+U", "program": "dft", "energy_above_hull_meV_per_atom": 3, "magnetic_order": "ferrimagnetic", "kind_of_order_is_decided_in_this_method": false}, "notes_on_the_results": {"notes": ["Every transition is moved up by 1.11 eV, which makes the least direct gap 3.64 eV, as in HSE06. That is also its band gap.", "The transition across r²SCAN+U's least direct gap, at the zone-boundary point k = (0.5, 0.5, 0), is weak: its Kane energy 2|p|²/m is 0.26 eV, as a mean over polarisations. The first transition at that point whose mean Kane energy is 1 eV or more lies 1.40 eV higher.", "Some polarisation reaches 1 per μm at 3.65 eV, and at 3.80 eV all of them do, a spread of 0.15 eV. The first polarisation lies at 11° from c and the last at 22° from a, 80° apart.", "Up to 11 eV, the mean ε₂, smoothed by 0.1 eV, has peaks of 3.1 at 4.3 eV, 6.9 at 5.3 eV and 5.3 at 10.2 eV.", "In a magnet one shift for all transitions is crude, and those within an ion's own shell, which colour many such crystals, are missing. Its magnetic order, with its orbitals, has less symmetry than the given structure, and so adds to any difference between polarisations. Domains, or warmth, would average that part out. If p, d or f levels of Cm form a band edge, spin–orbit coupling mixes them, which can brighten a weak or forbidden transition, though not one that parity forbids, and can shrink the spread between polarisations. r²SCAN+U misplaces the f levels of Cm, so the transitions from or to them are unreliable.", "The remaining notes are on the crystal's structure and ground state.", "The magnetic order is undecided, since most of the net moment is that of Cm spins, alone or in chains or layers, on which the other spins' couplings largely cancel, and no order was obtained that differs only in that these alternate."]}, "run_times": {"this_property": ["HSE06 single point with band energies (20 atoms, 32 k-points, bands at 1 k-point, spin-polarised): 7.3 min on 16 vCPUs (Intel Xeon).", "r²SCAN+U single point with independent-particle optics, 2 runs (20 atoms, 180 k-points, spin-polarised): 85 s (1 k-point for the optics, 77 empty bands) and 26 min (100 empty bands, k·p interpolation between the k-points) on 16 vCPUs.", "Together these used 9.3 vCPU-hours."]}}